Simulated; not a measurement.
{"formula": "HfRhSi2", "space_group": "Pnma", "property": "optical response and colour of a metal", "method": {"name": "r²SCAN", "program": "dft", "known_error": "In our tests on 21 metals, its reflectance near 633 nm missed the measured one by 4 percentage points in the median, but by 19 to 28 in copper, TiN and AuAl₂, and in an earlier test by 38 in VN."}, "notes": ["The spectrum is that of independent particles, without local fields or spin–orbit coupling. The free electrons' damping isn't calculated, but taken as 0.1 eV. The transitions between bands are smeared by 0.1 eV, and their lifetimes, which would smooth peaks and dips, are left out.", "A reflectance is a flat surface's at normal incidence, and the colour is that of its mirror reflection in daylight. They and ε are means over polarisations. The film is free-standing and has that mean ε, and the sunlight is AM1.5G. The sphere is far smaller than the wavelength, and a value for a range is a mean over photon energy.", "The lowest plasmon is taken as the first energy at which ε₁ rises through zero with an ε₂ under 2, or under 5 if that zero is sharp. The strongest peak of energy loss can lie far higher. Over 8 eV ε₁ often grazes zero, so the plasmon can be many eV wide, and another zero could have counted. Its energy hasn't been tested against measurement."], "values": {"unscreened_plasma_energy_of_free_electrons_eV": 2.86, "least_unscreened_plasma_energy_over_polarisations_eV": 1.79, "polarisation_of_plasmon_and_onset": "along b", "lowest_plasmon_eV": 20.51, "interband_onset_eV": null, "reflectance_percent": {"450 nm": 53, "550 nm": 52, "633 nm": 48, "650 nm": 48}, "permittivity_at_633_nm": {"ε1": 20, "ε2": 18}, "interband_ε2": {"0.5 eV": 41, "0.75 eV": 30, "1 eV": 21, "1.25 eV": 15, "1.5 eV": 11, "2 eV": 19, "3 eV": 22, "5 eV": 12}, "colour_CIELAB": {"L*": 77, "a*": -1, "b*": -2, "C*": 2}, "sunlight_absorbed_by_an_opaque_piece_percent": 50, "daylight_through_a_10_nm_film_percent": 17, "width_of_hyperbolic_range_eV": 0.0, "absorption_of_a_small_sphere_in_water_um2_per_um3": {"400 to 700 nm": 8.0, "700 to 1350 nm": 4.4}, "mean_interband_ε2_from_800_to_2500_nm": 23}, "structure": {"cell": {"a": 6.286, "b": 4.039, "c": 9.447}, "sites": [["Hf", "4c", 0.2434, 0.25, 0.1865], ["Rh", "4c", 0.085, 0.25, 0.9009], ["Si", "4c", 0.2295, 0.25, 0.4768], ["Si", "4c", 0.4554, 0.25, 0.8421]], "relaxed_in": "r²SCAN", "starting_structure": "a calculated one from the Alexandria database"}, "ground_state": {"method": "r²SCAN", "program": "dft", "energy_above_hull_meV_per_atom": 59, "magnetic_order": "none"}, "notes_on_the_results": {"notes": ["The free electrons' plasma energy is 2.86 eV (2.5 along a, 3.9 along b and 1.8 along c). The plasmon is given for light polarised along b, where the crystal conducts best. That polarisation's ε₁ first rises through zero at 1.30 eV, but with an ε₂ of 16 that is too damped to count as a plasmon. The lowest zero that is sharp, or has little loss, is the plasmon at 20.51 eV.", "Up to 8 eV, the mean ε₂ of the transitions between bands has a local peak of 26 at 2.6 eV. For light polarised along b, the ε₂ of the transitions between bands is already over 1 at 0.3 eV, the lowest energy that is looked at, so no onset is given. A clear window, in which it stays under 1 just above the plasmon, is looked for only where the plasmon lies under 5 eV.", "At 633 nm, depending on the polarisation, it reflects 47% along a, 46% along b and 52% along c, a contrast of 7 points by the unrounded values.", "Between 0.5 and 5 eV, a small sphere of it in water absorbs with its most prominent peak at 1.36 eV, where its cross-section for each volume is 5.3 μm² per μm³ and ε is 1.5 + 15i for the polarisation that absorbs most. By 5 eV that cross-section has risen further, to 40. The sphere's plasmon needs ε₁ near −3.5 and a small ε₂.", "From 3.04 eV to 4.96 eV, ε₁ is negative for one polarisation and positive for another, and that is the widest of several such stretches. But to count as hyperbolic it has to be larger in size than ε₂ in both, and no such range is 0.05 eV wide. Within that stretch it comes nearest at 3.88 eV, where ε is 4.9 + 19i along a, −1.9 + 13i along b and −1.1 + 18i along c."]}, "run_times": {"this_property": ["r²SCAN single point with independent-particle optics (16 atoms, 240 k-points, 120-point k-mesh for the optics, 217 bands, k·p interpolation between the k-points): 3.0 min on 4 vCPUs (AMD EPYC)."]}}